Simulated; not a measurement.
{"film": "amorphous InGaZnO₄ (cooled at 270 K/ps)", "defect": "a doubly ionised oxygen vacancy", "series": "Oxygen vacancies in whole cells of amorphous In–Ga–Zn oxides, from film to film", "method": "Plane-wave PAW DFT in our DFT code, at the one k-point (¼, ¼, ¼) and at the film's own fixed lattice. r²SCAN found the structures, with the middle of a smooth cutoff at 330 eV in the searches and then at 540 eV. HSE06, DD-PBE0 and HISS are single points at those structures, at 510 eV. DD-PBE0 has 1/ε∞ = 0.279 of exact exchange, by the film's calculated ε∞, and HISS is a double range-separated hybrid. An even number of electrons was relaxed without spin, and then tested for a lower magnetic state in r²SCAN, but not in the hybrids. \"HSE06, relaxed\" has each structure converged again in HSE06. The search alone was at the k-point (½, ½, ½). A site is named by the metals about its O in the perfect film. A vacancy's site is the O's place that is left over when all O are matched to those by the least movement. The vacancy was relaxed at every O, and again with each near O halfway into it. Further starts came from a learned potential, which relaxed nine hard shakes at every O, and annealed the 16 lowest sites for 16 ps at up to 900 K. The neutral vacancy was relaxed at every O and about the lowest ionised forms, with metals drawn together, but had no anneal of its own, which may raise the level. A neutral form counts only if it keeps its electrons, though one that gives them to the conduction band may lie lower. A minimum or a hop wasn't kept if its atoms that move over 0.5 Å (16 or more, for a neutral form) form a chain across the cell, and so join their own images. A glass can relax for good when it's disturbed. So at low or limiting minima the defect was undone and the film relaxed, and any gain of over 0.05 eV was added back there, and at each minimum that is nearer to that film than to the first. That test can miss a gain, so a low site may still owe some of its depth to one. It can also find a gain that a form hadn't taken, which puts that form too high. A vacancy's O was put back in its own place and in other holes, 24 of them for the lowest sites. A minimum's chain across the cell was counted from the first film. But once the search had ended, up to two refused minima of charge +2 were tested further, if they lay over 0.05 eV under the lowest and had no chain as counted from a film that had relaxed for good. Each was kept if it stayed that low after more tests for a gain, and also after allowing for its change against plain vacancies in a cell four times as large. A gain that those tests found was also added back at any kept minimum that is nearer to its film than to every earlier one. The table's energies are r²SCAN single points at 540 eV on the search's structures. An O's lowest minimum may also be one that the search for hops came upon, and the low sites were searched hardest. The cell's lowest were relaxed again at 540 eV. A linear fit of ours, of the hybrids' energies to interatomic distances, then picked any further minima of charge +2 that a hybrid might put under the lowest, and up to three of those were converged too. One was passed over if it lay in another relaxed film, or if its own or a neighbour's undoing showed a gain in r²SCAN, or by that fit one of over half its depth in a hybrid. No value is the fit's. A formation energy has the Fermi level at the same method's conduction edge, with the atoms at rest, counts O from ½O₂ and H from ½H₂, and has Kumagai and Oba's correction for a charge's images, as the mean over the cell's converged structures at that charge. The level is the Fermi level at which the lowest forms that were found at the two charges tie, wherever they lie in the cell. It's counted from that edge, so one in the gap is negative. Lengths, charges and harmonic wavenumbers are r²SCAN's. In, Ga and Zn count as bonded to O within 2.65, 2.35 and 2.5 Å, and to H within 2.45, 2.2 and 2.25. A bond to O is broken or made if it passes that by 0.15 Å on both sides.", "film's_making": "The film is modelled by 8 cubic, periodic and stoichiometric cells of 168 atoms, with no surface and no hydrogen of their own. A learned potential cooled each from a melt, at 270 K/ps from 1,900 to 700 K, at no pressure. r²SCAN relaxed the cells to zero pressure, though a cube keeps a shear stress of about 1 GPa, and aged them: it put a vacancy (neutral, and +2) or a proton at each O, or a hydride beside each metal atom, relaxed, undid that and relaxed again, and kept any form that was over 0.04 eV lower with no O–O or metal–metal bond. A wider search can still find lower ones. A sputtered or ALD film isn't made so, and its structure may differ.", "known_errors": "In six cells of different compositions, r²SCAN's search for the ionised vacancy went on with more starts at every O, about 65% more hops and a longer anneal at 1,000 K, which lowered the lowest site in two, by 0.05 and 0.15 eV (2 and 10% of the long-range barrier). None of those cells was of lowered density. A minimum that is nearer to several relaxed films than to the first takes the greatest of their gains, which may be too much. At the search's own sites every method takes r²SCAN's gain, which the lowest has in about a third of the cells. Some of a site's depth in a hybrid may be a gain of the film's that r²SCAN lacks. The remaining tests were of defects at single sites in such films. Forms in five compositions were relaxed again in cells eight times as large, in r²SCAN at the lower cutoff and with no new search. Some bare vacancies then gave their electrons to the band, and fell by 0.4 to 1.5 eV (30% of r²SCAN's gap or more), so the small cell can hold forms that a film wouldn't. They were all three neutral ones whose filled level lay within 0.3 eV of the conduction edge, three of 13 from there to 0.7, and seven of nine at +1 within 0.6, but none of 13 deeper forms. With electrons kept at the defect, 39 levels moved by 0.05 eV (root mean square; 4% of that gap), and 81 formation energies by 0.06, but 20 others, in which more than five atoms move over 0.5 Å, by 0.18 (15%). At the same structures, 16 r²SCAN levels differed in VASP by 0.04 eV, and 40 formation energies by 0.07 (root mean squares; 3 and 5% of the gap). From each method's conduction edge, 29 levels lay on average 0.57 eV higher in r²SCAN than in the RPA with G₀W₀'s edge, and 0.40 higher in HSE06 (19 and 14% of G₀W₀'s gap). DD-PBE0's and HISS's differed from the RPA's by 2 and 5% of it (root mean squares), though their gaps are 17% wider.", "lab_check": "We found no measured thermodynamic level or formation energy of this defect in an amorphous film, so those and their trends with composition are unchecked. In crystalline ZnO, each method makes the vacancy deep, with no stable +1 charge, as is observed. Its filled level's depth there was 32% (1.0 eV) less than its absorption peak's energy in HSE06, which misses our bar of 0.8 eV, and 9 to 11% less in DD-PBE0 and HISS. With no bar set, 53 neutral vacancies' filled levels in amorphous InGaZnO₄ were compared with the mean optical depths of states in two sorts of transistor, which were put down to vacancies only by comparison with DFT. On average HSE06's were 17 and 31% too shallow, DD-PBE0's 36 and 13% too deep, and HISS's within 15%. HSE06's gap of amorphous InGaZnO₄ is 21% under measured ones, and DD-PBE0's and HISS's are 8 to 9% over.", "cell": {"name": "cell 6", "atoms": "In24 Ga24 Zn24 O96", "side_Å": 12.91, "film's_density_g/cm³": 5.75, "defects_per_cm³": "5e+20"}, "table_in_r²SCAN": {"columns": "the O that was taken out and its metals; after a plain relaxation, the O whose place is vacant, the furthest move of an atom in Å and the energy; and the energy of the lowest minimum that was found with the first O's place vacant. Energies are in eV, over the table's lowest.", "rows": ["72 In2Ga 72 0.6 2.60 2.60", "73 In2Zn2 73 0.5 1.16 0.72", "74 InGaZn 74 1.3 0.97 0.85", "75 In3Zn 75 0.8 1.82 1.82", "76 InGaZn2 76 0.5 1.68 1.45", "77 Ga2 77 1.6 1.46 0.67", "78 In2Ga 78 1.1 2.45 2.45", "79 In3Zn 79 1.1 0.69 0.45", "80 In2Zn 80 0.6 0.83 0.63", "81 InGa2 81 1.3 2.80 2.78", "82 InZn3 82 1.2 0.54 0.29", "83 Ga3 77 1.7 0.80 1.36", "84 InGa2 84 1.1 1.70 1.35", "85 In2Ga 85 1.3 1.93 1.25", "86 InGa2 154 2.2 0.84 none", "87 In2Ga 87 1.4 1.33 1.33", "88 In2Zn2 88 0.6 1.34 1.01", "89 In3Zn 89 1.3 0.99 0.82", "90 In2GaZn 90 1.4 0.89 0.89", "91 In2Ga 91 1.1 2.53 2.52", "92 In3 92 1.3 1.61 1.61", "93 GaZn3 122 2.5 0.99 1.15", "94 In3Zn 94 1.1 1.23 0.41", "95 Ga2Zn 95 0.9 1.74 1.65", "96 Zn4 96 1.6 0.94 0.94", "97 InGaZn 97 1.4 0.29 0.13", "98 InGa2 98 1.1 1.55 1.55", "99 InGaZn2 96 2.1 1.64 1.47", "100 In2GaZn 100 0.6 1.50 0.92", "101 Ga3 101 1.4 1.81 1.81", "102 InGa2Zn 102 1.1 1.90 1.41", "103 InGaZn2 103 0.7 2.58 2.58", "104 InGa2Zn 104 1.2 1.01 1.01", "105 GaZn2 105 0.6 1.02 0.96", "106 In3Ga 106 1.2 1.63 1.63", "107 InGaZn 107 1.0 2.80 2.80", "108 In2Zn 108 0.8 1.81 1.74", "109 In3Zn 109 0.6 1.77 1.52", "110 Ga2Zn2 110 0.7 2.82 2.31", "111 InGaZn 97 2.6 0.13 1.87", "112 InGaZn2 73 2.6 1.16 none", "113 InGaZn2 113 1.1 0.83 0.50", "114 In2Zn 114 0.5 1.61 0.94", "115 In2Zn 115 1.2 2.38 2.38", "116 In2Ga2 116 0.9 2.28 1.67", "117 Ga3 117 1.1 0.94 0.42", "118 In2Ga 82 2.5 0.61 1.99", "119 GaZn2 119 0.9 2.28 2.28", "120 In2GaZn 138 1.8 0.99 1.41", "121 In2Zn2 121 0.5 2.56 2.56", "122 In2Zn2 122 1.0 0.43 0.00", "123 In3Ga 123 1.4 1.66 1.39", "124 InGaZn 124 1.1 2.00 1.69", "125 InGa2Zn 125 0.5 2.01 1.52", "126 In3Ga 126 1.3 1.09 0.81", "127 In3Ga 149 2.5 1.00 2.15", "128 In3Zn 128 1.0 2.00 1.91", "129 In2GaZn 129 0.5 1.05 1.02", "130 InGaZn 130 1.0 1.78 0.68", "131 In2GaZn 131 0.5 2.11 1.74", "132 InGa2 132 1.1 2.19 2.03", "133 Ga2Zn 117 2.1 1.91 none", "134 Ga2Zn 134 1.2 1.94 1.92", "135 InGa2 135 1.0 2.40 2.39", "136 InGa2 117 2.2 0.49 none", "138 In2Ga 138 0.9 0.89 0.68", "139 Ga2Zn2 139 1.4 0.50 0.38", "140 Ga2Zn2 140 1.2 1.53 1.53", "141 In2Zn2 141 0.8 1.61 1.55", "142 InZn2 142 0.7 0.94 0.43", "143 InGa2 143 1.1 2.77 2.44", "144 InGa2Zn 144 0.9 2.70 2.70", "145 Ga2Zn 145 0.6 2.68 2.47", "146 InGa2Zn 146 1.1 1.09 1.09", "147 In3Zn 122 2.7 0.45 0.86", "148 In2Ga 148 1.0 1.62 1.29", "149 In3 149 1.0 1.00 0.40", "150 InGaZn2 150 0.6 1.51 1.49", "151 In4 151 0.4 1.27 1.27", "152 InZn2 152 0.9 0.71 0.49", "153 InZn3 153 0.7 1.96 1.96", "154 Ga2Zn 154 0.7 0.93 0.67", "155 InGaZn 155 1.1 0.57 0.19", "156 InGaZn 156 0.9 2.85 2.85", "157 InGa2 157 1.4 1.18 1.18", "158 In2Zn2 158 1.0 1.61 1.61", "159 Ga3 159 1.3 1.69 1.19", "160 In2Ga2 160 1.0 2.99 1.88", "161 Ga2Zn 161 1.2 1.94 1.84", "162 InGaZn 162 1.1 2.53 2.53", "163 GaZn3 163 1.4 0.94 0.94", "164 In2Zn2 122 2.3 0.43 0.63", "165 In2Zn 165 0.5 2.15 1.87", "166 InZn3 166 0.8 2.31 2.31", "167 InGaZn2 167 0.5 1.85 1.12"], "after_a_plain_relaxation": {"mean_eV": 1.55, "standard_deviation_eV": 0.71, "mean_by_metals_eV": {"In3Zn": "1.28 at 7 sites", "In2Zn2": "1.31 at 7 sites", "In2GaZn": "1.31 at 5 sites", "Ga3": "1.31 at 4 sites", "In3Ga": "1.35 at 4 sites", "InGaZn": "1.55 at 9 sites", "InZn3": "1.60 at 3 sites", "InGaZn2": "1.61 at 7 sites", "Ga2Zn2": "1.62 at 3 sites", "InGa2Zn": "1.74 at 5 sites", "In2Ga": "1.74 at 8 sites", "In2Zn": "1.76 at 5 sites", "InGa2": "1.77 at 9 sites", "Ga2Zn": "1.86 at 6 sites"}}}, "O_whose_plain_relaxation_failed_or_spanned_the_cell": {"Ga2Zn": 1}, "cell's_gap_eV": {"r²SCAN": 1.33, "HSE06": 2.44, "DD-PBE0": 3.42, "HISS": 3.37, "HSE06, relaxed": 2.51}, "lowest_at_charge_+2": [{"site": "O 122 (In2Zn2)", "its_metals_in_the_perfect_film_(and_how_many_O_each_has)": "Zn at 2.06 Å (5 O), In at 2.10 Å (6 O), Zn at 2.12 Å (5 O), In at 2.21 Å (6 O)", "film's_change": {"furthest_move": "O by 1.09 Å", "move_over_0.5_Å": "7 O, 3 Zn and 2 In", "bonds_broken": "4 In–O and 2 Zn–O", "bonds_made": "2 In–O, 1 Ga–O and 3 Zn–O"}, "atoms_within_3.5_Å_xyz": "O -0.10 -1.36 1.76; In 2.11 -0.15 -0.98; Zn -1.31 0.03 1.97; In -0.17 -2.38 -0.07; O -2.38 0.26 0.36; O 0.86 1.82 -1.38; Zn -0.32 2.51 0.15; O 2.45 0.69 0.87; O -1.74 -1.81 -1.24; O 2.00 -1.96 0.28; O 0.80 -0.58 -2.71; O -0.43 1.90 2.14; Zn 1.44 1.39 2.41; In 1.80 -1.69 2.48", "formation_energy_eV": {"r²SCAN": 1.88, "HSE06": 1.95, "DD-PBE0": 2.78, "HISS": 2.81, "HSE06, relaxed": 2.03}}, {"site": "O 122 (In2Zn2)", "its_metals_in_the_perfect_film_(and_how_many_O_each_has)": "Zn at 2.06 Å (5 O), In at 2.10 Å (6 O), Zn at 2.12 Å (5 O), In at 2.21 Å (6 O)", "film's_change": {"furthest_move": "O by 1.04 Å", "move_over_0.5_Å": "3 O, 2 In and 3 Zn", "bonds_broken": "4 In–O and 1 Zn–O", "bonds_made": "4 In–O and 4 Zn–O"}, "atoms_within_3.5_Å_xyz": "O -0.13 -1.36 1.75; In 2.13 -0.07 -0.92; In -0.15 -2.37 -0.08; Zn -1.40 -0.01 1.95; O 0.88 1.80 -1.35; O -2.45 0.25 0.34; Zn -0.34 2.54 0.15; O 2.04 -1.84 0.35; O -1.74 -1.83 -1.25; O -0.57 1.85 2.05; O 0.79 -0.58 -2.69; O 2.55 0.98 0.93; Zn 1.30 1.40 2.42", "formation_energy_eV": {"r²SCAN": 1.97, "HSE06": 2.04, "DD-PBE0": 2.87, "HISS": 2.87, "HSE06, relaxed": 2.12}}], "lowest_at_charge_0,_from_214_starts": [{"site": "O 113 (InGaZn2)", "trapped_electrons": {"of_the_highest_filled_level": "In with 3 O has 22% (and gains 0.69 e), Zn with 2 O has 20% (and gains 0.43 e)", "closest_of_those_metals": "In–Zn at 2.50 Å, against 3.21 in the perfect film"}, "film's_change": {"furthest_move": "Ga by 1.12 Å", "move_over_0.5_Å": "1 Ga, 3 Zn and 1 O", "bonds_broken": "2 Zn–O", "bonds_made": "1 In–O, 1 Ga–O and 2 Zn–O"}, "atoms_within_3.5_Å_xyz": "Zn -1.20 0.75 -0.30; In 0.43 0.50 1.58; O 0.11 -2.07 -1.85; O -1.72 0.47 -2.14; O 2.46 1.10 1.04; Ga 1.56 -1.09 -2.37; Zn -1.69 -2.28 -1.12; O -2.05 2.33 0.50; O 1.01 0.59 -2.95; O -3.00 -1.01 -0.42; O 1.60 -2.68 0.97; O 2.89 -1.07 -1.13; Zn 2.00 2.66 0.04; O -1.37 -1.87 2.43; Zn 0.51 -2.21 2.56; O 1.30 -0.53 3.20", "formation_energy_eV": {"r²SCAN": 2.56, "HSE06": 2.32, "DD-PBE0": 2.36, "HISS": 2.57, "HSE06, relaxed": 2.33}}, {"site": "O 114 (In2Zn)", "trapped_electrons": {"of_the_highest_filled_level": "In with 3 O has 32% (and gains 0.92 e), In with 5 O has 6% (and gains 0.14 e)", "closest_of_those_metals": "In–In at 2.94 Å, against 3.21 in the perfect film"}, "film's_change": {"furthest_move": "In by 0.68 Å", "move_over_0.5_Å": "1 In", "bonds_broken": "2 In–O", "bonds_made": "1 Zn–O"}, "atoms_within_3.5_Å_xyz": "In 0.36 1.10 -0.82; In 1.72 -1.26 0.29; Zn -0.71 0.51 2.18; O 0.43 -0.95 2.14; Zn -0.70 -2.38 1.31; O 0.38 -2.88 -0.33; O -2.94 0.58 -0.20; O -0.84 1.39 -2.54; O 3.08 0.22 0.83; O 2.74 -0.84 -1.54; Ga -2.97 -1.21 -0.65; O -0.19 3.23 -0.56; O -2.03 -1.54 -2.20; O -1.71 2.08 2.05; O -2.53 -2.06 0.95", "formation_energy_eV": {"r²SCAN": 2.66, "HSE06": 2.39, "DD-PBE0": 2.44, "HISS": 2.74, "HSE06, relaxed": 2.39}}], "level_(+2/0)_from_the_conduction_edge_eV": {"r²SCAN": 0.34, "HSE06": 0.18, "DD-PBE0": -0.21, "HISS": -0.12, "HSE06, relaxed": 0.15}, "methods_agree_on_its_sign": false, "notes": ["The defect was undone at 84 minima of charge +2, and gains of up to 0.48 eV were added back at 170 of all 742."], "run_times": ["rough r²SCAN relaxations of a search, in our DFT code, 117 runs (167 atoms): 238 to 3,519 s each on 4 vCPUs (AMD EPYC, Intel Xeon).", "relaxations with a learned potential, and not DFT, 2 runs (167 atoms): 90 to 108 s each on one shared H100.", "anneals by molecular dynamics, and relaxations with a learned potential, and not DFT, 2 runs (167 atoms): 368 to 392 s each on one shared H100.", "r²SCAN single points at the search's sites, with the search for lower states, in our DFT code, 7 runs (167 atoms): 2,435 to 9,499 s each on 8 vCPUs (AMD EPYC, Intel Xeon).", "r²SCAN relaxation and single point, in our DFT code, 9 runs (167 to 168 atoms): 164 to 566 s each on 8 vCPUs (AMD EPYC, Intel Xeon).", "single points in HSE06, DD-PBE0, HISS, with the search for lower states, in our DFT code, 23 runs (167 atoms): 38 to 71 s each on one H100.", "HSE06 relaxation and single point, in our DFT code, 8 runs (167 atoms): 22 to 34 s each on one H100.", "single points in HSE06, DD-PBE0, HISS, with the search for lower states, in our DFT code (168 atoms): 51 s on one H200.", "HSE06 relaxation and single point, in our DFT code (168 atoms): 21 s on one H200.", "rough r²SCAN relaxations of a search, in our DFT code (168 atoms): 38 s on 8 vCPUs (AMD EPYC).", "single points in r²SCAN, HSE06, DD-PBE0, HISS, with the search for lower states, in our DFT code (168 atoms): 133 s on one H200.", "single points in HSE06, with the search for lower states, in our DFT code (168 atoms): 43 s on one H200.", "the whole cell's rough r²SCAN force constants, by finite differences, in our DFT code, 11 runs (167 atoms): 6,435 to 16,303 s each on 4 vCPUs (AMD EPYC, Intel Xeon).", "the whole cell's rough r²SCAN force constants, by finite differences, in our DFT code, 10 runs (167 atoms): 133 to 273 s each on one H100.", "r²SCAN saddle search and single point, in our DFT code, 15 runs (167 atoms): 182 to 621 s each on 8 vCPUs (AMD EPYC, Intel Xeon).", "HSE06 saddle search and single point, in our DFT code, 13 runs (167 atoms): 30 to 84 s each on one H100.", "HSE06 saddle search and single point, in our DFT code, 2 runs (167 atoms): 667 to 756 s each on 16 vCPUs (AMD EPYC).", "the molecule O₂ in each method, in our DFT code (2 atoms): 69 s on one H200."]}